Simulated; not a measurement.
{"formula": "HfPtAu", "space_group": "P4/mmm", "property": "electric field gradients and quadrupole couplings", "method": {"name": "r²SCAN", "program": "dft", "known_error": "These runs use's own PAW data, which differ from the ground state's."}, "notes": ["The gradients are for atoms at rest. Vzz is the tensor's principal value of largest size. A coupling is the size of eQVzz/h, for the isotope's tabulated quadrupole moment Q (Stone, IAEA, INDC(NDS)-0833, 2021). A site's number counts its element's sites in the structure's order.", "Spin–orbit coupling is left out, which can move the gradients at and beside Hf, Pt and Au. In our tests it moved some heavy elements' by next to nothing, and Bi's in Bi₂Se₃ by over half.", "We haven't compared a gradient at Pt with measurement, so the known error doesn't cover it."], "caution": "Some of these results are doubtful; see the notes after them.", "values": {"sites": {"Hf1": {"Vzz_1e21_V_per_m2": -11.8, "asymmetry": 0.0, "isotope": "177Hf", "quadrupole_coupling_size_MHz": 960, "highest_NQR_line_MHz": 206}, "Hf2": {"Vzz_1e21_V_per_m2": 4.04, "asymmetry": 0.0, "isotope": "177Hf", "quadrupole_coupling_size_MHz": 329, "highest_NQR_line_MHz": 70.6}, "Pt": {"Vzz_1e21_V_per_m2": -20.3, "asymmetry": 0.0}, "Au": {"Vzz_1e21_V_per_m2": -11.7, "asymmetry": 0.0, "Vzz_axis": "along c (along its bonds to Au and Hf)", "isotope": "197Au", "quadrupole_coupling_size_MHz": 155, "highest_NQR_line_MHz": 77.5}}}, "structure": {"cell": {"a": 3.501, "c": 8.646}, "sites": [["Hf", "1a", 0, 0, 0], ["Hf", "1d", 0.5, 0.5, 0.5], ["Pt", "2g", 0, 0, 0.337], ["Au", "2h", 0.5, 0.5, 0.1647]], "relaxed_in": "r²SCAN", "starting_structure": "a calculated one from the Open Quantum Materials Database"}, "ground_state": {"method": "r²SCAN", "program": "dft", "energy_above_hull_meV_per_atom": 44, "magnetic_order": "none"}, "notes_on_the_results": {"notes": ["By Löwdin's projections in the DFT code, Au's d orbitals hold 9.52 electrons, and dxy + dx²−y² − (dxz + dyz)/2 − dz² is +0.02, with z along the axis of Vzz. These counts move charge from anions to cations, so they compare only between sites with like neighbours, and to about 0.03 electron. A positive imbalance makes Vzz more positive, but uneven p orbitals, which aren't counted, often outweigh it.", "The gradient at Pt is what is left of large parts that cancel.", "The gradient at Au is less sure than the known error says. Those of linear gold(I) were 11 to 38% too small, and those of square-planar gold(III) up to 1.9 mm/s off, most of all where the measured one is near zero.", "At Hf1, Hf2 and Pt, a coarser mesh of k-points may change the gradient by up to a quarter, or by 0.04 × 10²¹ V/m² where it is small.", "The remaining notes are on the crystal's structure and ground state.", "The crystal lies 44 meV per atom above another structure of this formula, one from OQMD in space group P4/nmm."]}, "run_times": {"this_property": ["r²SCAN single point with electric field gradients (6 atoms, 3,888 k-points): 2.6 min on 4 vCPUs (Intel Xeon).", "r²SCAN single point with electric field gradients on a coarser k-mesh as a check (6 atoms, 1,620 k-points): 66 s on 4 vCPUs (Intel Xeon).", "r²SCAN single point (6 atoms, 784 k-points): 34 s on 4 vCPUs (Intel Xeon).", "Together these used 17 vCPU-minutes."]}}